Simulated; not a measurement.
{"formula": "Y4GeTe2Se", "space_group": "P2/m", "property": "electric field gradients and quadrupole couplings", "method": {"name": "r²SCAN+rVV10", "program": "dft", "known_error": "In our tests on 74 crystals, 83 quadrupole couplings of various elements lay typically 10% from the measured ones, and within 25% four times in five, though small ones can be far off."}, "notes": ["The gradients are for atoms at rest. Vzz is the tensor's principal value of largest size. A coupling is the size of eQVzz/h, for the isotope's tabulated quadrupole moment Q (Stone, IAEA, INDC(NDS)-0833, 2021). A site's number counts its element's sites in the structure's order.", "Spin–orbit coupling is left out, which can move the gradients at and beside Te. In our tests it moved some heavy elements' by next to nothing, and Bi's in Bi₂Se₃ by over half."], "caution": "Some of these results are doubtful; see the notes after them.", "values": {"sites": {"Y1": {"Vzz_1e21_V_per_m2": -3.81, "asymmetry": 0.0}, "Y2": {"Vzz_1e21_V_per_m2": 3.9, "asymmetry": 0.21}, "Ge": {"Vzz_1e21_V_per_m2": -0.71, "asymmetry": 0.94, "Vzz_axis": "along b", "isotope": "73Ge", "quadrupole_coupling_size_MHz": 3.37, "highest_NQR_line_MHz": 0.52}, "Te1": {"Vzz_1e21_V_per_m2": 3.47, "asymmetry": 0.53}, "Te2": {"Vzz_1e21_V_per_m2": 4.67, "asymmetry": 0.17}, "Se": {"Vzz_1e21_V_per_m2": -1.38, "asymmetry": 0.63}}}, "structure": {"cell": {"a": 7.258, "b": 4.197, "c": 7.444, "beta": 109.07}, "sites": [["Y", "2m", 0.2516, 0, 0.7796], ["Y", "2n", 0.2326, 0.5, 0.2197], ["Ge", "1a", 0, 0, 0], ["Te", "1f", 0, 0.5, 0.5], ["Te", "1g", 0.5, 0, 0.5], ["Se", "1e", 0.5, 0.5, 0]], "relaxed_in": "r²SCAN+rVV10", "starting_structure": "a calculated one from the Alexandria database"}, "ground_state": {"method": "r²SCAN+rVV10", "program": "dft", "energy_above_hull_meV_per_atom": 0, "magnetic_order": "none"}, "notes_on_the_results": {"notes": ["At Ge, a coarser mesh of k-points changes the gradient by 13%.", "By Löwdin's projections, Ge's p orbital along the axis of Vzz holds 1.14 electrons, and the two across it 1.15 each on average. These counts move charge from anions to cations, so they compare only between sites with like neighbours, and to about 0.03 electron. In our tests an imbalance of under 0.2 electron followed the gradient poorly.", "At Y1, Y2, Te1, Te2 and Se, a coarser mesh of k-points may change the gradient by up to a quarter, or by 0.04 × 10²¹ V/m² where it is small.", "Where the asymmetry is near 1, Vzz's sign and axis say little."]}, "run_times": {"this_property": ["r²SCAN+rVV10 single point with electric field gradients, 2 runs (8 atoms): 25 s (936 k-points) and 36 s (1,760 k-points) on 16 vCPUs (AMD EPYC).", "r²SCAN+rVV10 single point (8 atoms, 420 k-points): 16 s on 16 vCPUs (AMD EPYC).", "Together these used 21 vCPU-minutes."]}}